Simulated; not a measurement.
{"formula": "Y4GaSn", "space_group": "C2/c", "property": "magnetic moments under pressure", "method": {"name": "r²SCAN, from cells of slightly less and more volume with the shape and atoms relaxed, at 0 K", "program": "dft", "known_error": "In our tests of r²SCAN on three strongly magnetic metals, the net moment's fall with pressure was within 12% of the measured one in two of them, but three times too small in YFe₂, and in 29 crystals whose d ln m/d ln V was 1 or more, another meta-GGA found no magnetic order in half, and typically differed by a factor of two in the rest."}, "notes": ["The values leave out spin–orbit coupling.", "The remaining notes are on the crystal's structure and ground state.", "r²SCAN can give a metal moments that are too large, or that the real one lacks, and can choose the wrong order."], "caution": "Some of these results are doubtful; see the notes after them.", "values": {"log_moment_slope_with_log_volume": -0.16, "hydrostatic_bulk_modulus_GPa": 45.1}, "structure": {"cell": {"a": 9.006, "b": 13.635, "c": 6.228, "beta": 116.33}, "sites": [["Y", "8f", 0.1148, 0.1799, 0.0738], ["Y", "8f", 0.2057, 0.425, 0.3157], ["Ga", "4e", 0, 1.0013, 0.25], ["Sn", "4e", 0, 0.6231, 0.25]], "relaxed_in": "r²SCAN", "starting_structure": "a calculated one from the Alexandria database"}, "ground_state": {"method": "r²SCAN", "program": "dft", "energy_above_hull_meV_per_atom": 87, "magnetic_order": "ferromagnetic"}, "notes_on_the_results": {"notes": ["With 2% less and more volume (steps of 0.02 in ln V), and the shape and atoms relaxed, in the same magnetic order, the pressure changes by +0.93 and −0.87 GPa, which is a bulk modulus of 45.1 GPa. Each 1% of volume changes a by 0.47%, b by 0.29% and c by 0.56%, and the angles too.", "The integral of the spin density's size, which is 0.40 μB per atom, changes by +0.58% when squeezed and by −0.05% when stretched, so d ln m/d ln V is −0.16. The net moment changes by +0.026 and −0.012 μB per formula unit.", "Its elastic constants didn't settle whether the structure is mechanically stable, and these results are for it with its symmetry kept."]}, "run_times": {"this_property": ["r²SCAN relaxation in a fixed cell, 9 runs (12 atoms, 288 k-points, spin-polarised): from 1.9 min (3 steps) to 3.4 min (4 steps) on 16 vCPUs (Intel Xeon), summing to 22 min."]}}